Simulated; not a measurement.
{"formula": "BaGaB4O8(OH)·H2O", "space_group": "P-1", "property": "dielectric response", "method": {"name": "r²SCAN perturbation theory, at 0 K", "program": "dft", "known_error": "In our tests against measurements, in r²SCAN, electronic permittivities of main-group and closed-shell compounds were typically 4% too high (65 crystals), but no tested crystal was molecular or hydrogen-bonded."}, "notes": ["Harmonic stretches of bonds to H lie several per cent above the real ones.", "The indices and the reflectance, at normal incidence, hold well below the gap and above the vibrations, and the polarisability is by Clausius and Mossotti's relation. A single permittivity is a mean over directions, and the single index and the reflectance follow from the mean electronic permittivity. The principal indices are listed lowest first, and the birefringence is their spread.", "Tensors have x along a and y in the plane of a and b, and a Born tensor is that of the atom at its site's listed position, with a row for each direction of the field. An element's sites are numbered in the structure's order.", "The listed frequencies are harmonic, at Γ and transverse, with each degenerate set given once, and a negative one is imaginary. Stability away from Γ wasn't calculated.", "The remaining notes are on the crystal's structure and ground state.", "The gap in r²SCAN is typically 20 to 30% too narrow, by our tests."], "structure": {"cell": {"a": 7.092, "b": 7.143, "c": 9.865, "alpha": 106.91, "beta": 91.11, "gamma": 119.21}, "sites": [["Ba", "2i", 0.0793, 0.2934, 0.2065], ["Ga", "2i", 0.3918, 0.9098, 0.1184], ["H", "2i", 0.1416, 0.3301, 0.5282], ["H", "2i", 0.152, 0.1066, 0.4706], ["H", "2i", 0.3786, 0.8253, 0.4042], ["B", "2i", 0.0632, 0.2513, 0.8556], ["B", "2i", 0.2993, 0.6002, 0.7941], ["B", "2i", 0.3741, 0.7619, 0.5902], ["B", "2i", 0.4421, 0.3664, 0.8454], ["O", "2i", 0.0893, 0.4311, 0.8208], ["O", "2i", 0.086, 0.1856, 0.446], ["O", "2i", 0.118, 0.8904, 0.1025], ["O", "2i", 0.2333, 0.2043, 0.856], ["O", "2i", 0.2471, 0.5945, 0.6471], ["O", "2i", 0.3164, 0.6969, 0.4422], ["O", "2i", 0.3664, 0.8247, 0.8987], ["O", "2i", 0.379, 0.6433, 0.1197], ["O", "2i", 0.4613, 0.028, 0.3281], ["O", "2i", 0.47, 0.5428, 0.8034]], "relaxed_in": "r²SCAN", "starting_structure": "a measured one from the Crystallography Open Database"}, "values": {"static_permittivity": null, "electronic_permittivity": 2.62, "ionic_permittivity": null, "refractive_index": 1.62, "principal_refractive_indices": [1.586, 1.607, 1.661], "birefringence": 0.075, "reflectance_below_the_gap": 0.056, "electronic_polarisability_Å3_per_formula_unit": 17.1, "static_permittivity_tensor": null, "electronic_permittivity_tensor": [[2.57, 0.02, 0.02], [0.02, 2.74, -0.06], [0.02, -0.06, 2.54]], "born_charges_e": [{"site": "Ba", "mean": 2.67, "tensor": [[2.71, 0.01, 0.05], [0.04, 2.76, -0.02], [0.06, 0.03, 2.54]]}, {"site": "Ga", "mean": 3.03, "tensor": [[2.87, -0.11, 0.03], [0.16, 2.97, 0.08], [-0.01, -0.06, 3.24]]}, {"site": "H1", "mean": 0.68, "tensor": [[0.31, -0.07, -0.1], [-0.1, 0.86, 0.51], [-0.16, 0.58, 0.86]]}, {"site": "H2", "mean": 0.42, "tensor": [[0.38, 0.03, -0.1], [0.04, 0.53, -0.01], [-0.08, -0.06, 0.34]]}, {"site": "H3", "mean": 0.73, "tensor": [[0.31, -0.02, -0.01], [-0.04, 1.26, -0.45], [0, -0.57, 0.62]]}, {"site": "B1", "mean": 2.11, "tensor": [[2.61, 0.41, -0.22], [0.21, 2.78, -0.58], [-0.11, -0.51, 0.93]]}, {"site": "B2", "mean": 2.44, "tensor": [[2.26, -0.22, 0.06], [-0.37, 2.7, -0.12], [0.06, -0.04, 2.37]]}, {"site": "B3", "mean": 2.03, "tensor": [[0.81, 0.5, 0.2], [0.6, 2.47, -0.15], [0.29, -0.06, 2.82]]}, {"site": "B4", "mean": 2.07, "tensor": [[2.95, 0.18, 0.37], [-0.26, 2.28, -0.44], [0.25, -0.36, 0.98]]}, {"site": "O1", "mean": -1.64, "tensor": [[-1.5, -0.08, 0.01], [0, -2.54, 0.4], [-0.03, 0.4, -0.87]]}, {"site": "O2", "mean": -1.09, "tensor": [[-0.7, 0.06, 0.09], [0.06, -1.28, -0.11], [0.12, -0.06, -1.28]]}, {"site": "O3", "mean": -1.76, "tensor": [[-2.2, -0.54, 0.22], [-0.53, -1.83, 0.21], [0.11, 0.14, -1.26]]}, {"site": "O4", "mean": -1.58, "tensor": [[-2.47, -0.46, 0.03], [-0.32, -1.62, 0.08], [0.03, 0.06, -0.64]]}, {"site": "O5", "mean": -1.72, "tensor": [[-0.95, -0.09, -0.02], [-0.15, -2.1, 0.49], [0.06, 0.35, -2.1]]}, {"site": "O6", "mean": -1.47, "tensor": [[-0.67, -0.07, -0.11], [-0.07, -1.41, 0.24], [-0.13, 0.22, -2.32]]}, {"site": "O7", "mean": -1.85, "tensor": [[-1.36, -0.03, 0.1], [-0.09, -2.1, -0.4], [0.1, -0.26, -2.08]]}, {"site": "O8", "mean": -1.72, "tensor": [[-2.26, 0.29, -0.25], [0.47, -1.78, 0.17], [-0.15, 0.12, -1.14]]}, {"site": "O9", "mean": -1.71, "tensor": [[-0.97, -0.22, -0.17], [-0.26, -2.03, -0.25], [-0.24, -0.25, -2.12]]}, {"site": "O10", "mean": -1.64, "tensor": [[-2.13, 0.41, -0.19], [0.61, -1.89, 0.36], [-0.17, 0.31, -0.9]]}], "infrared_active_frequencies_cm-1": [-264, 67, 85, 101, 116, 119, 133, 142, 158, 170, 192, 238, 255, 269, 276, 288, 295, 305, 338, 361, 412, 437, 471, 519, 563, 587, 591, 605, 651, 656, 692, 696, 712, 739, 762, 820, 855, 918, 926, 950, 999, 1041, 1071, 1228, 1237, 1317, 1358, 1392, 1426, 1473, 1662, 3156, 3229, 3789], "permittivity_that_each_adds": null, "other_optical_frequencies_cm-1": [58, 73, 78, 89, 104, 111, 133, 146, 149, 161, 171, 189, 211, 230, 260, 267, 269, 297, 300, 316, 331, 365, 391, 421, 466, 503, 527, 558, 573, 598, 612, 647, 678, 685, 699, 727, 760, 767, 834, 860, 892, 945, 958, 1039, 1059, 1073, 1238, 1247, 1338, 1357, 1389, 1402, 1452, 1649, 3119, 3223, 3780], "highest_polar_longitudinal_frequency_cm-1": 3791}, "ground_state": {"method": "r²SCAN", "program": "dft", "energy_above_hull_meV_per_atom": 1, "magnetic_order": "none"}, "notes_on_the_results": {"notes": ["The static permittivity is too unsure to count as a result. A vibration at Γ is imaginary, at 264i cm⁻¹, so in r²SCAN the crystal would distort, unless zero-point motion or heat holds it. The ions' response holds only at a minimum. Moving the atoms along the vibration at 264i cm⁻¹ would lower the space group to P1. From the electrons and the real vibrations alone, the static permittivity would be principal values of 5.69, 6.20 and 6.41, with a mean of 6.10. That leaves out a polar vibration that came out imaginary or at zero, so a real crystal's value may be far higher for a field along that vibration's dipole.", "The lowest optical vibration's kinetic energy is 84% H and 15% O, and the highest one's 94% H.", "By site, the lowest vibration's kinetic energy is 84% H2.", "The structure's symmetry forbids piezoelectricity."]}, "run_times": {"this_property": ["r²SCAN DFPT Γ-point phonons, permittivity and Born charges with their ground state (38 atoms, 32 k-points, further k-points of its own for the field's response): 2.4 min on 16 vCPUs (Intel Xeon)."]}}